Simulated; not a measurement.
{"material": "amorphous Si₉₅Li₅ oxide", "nominal_atomic_percent": {"Li": 1.71, "O": 65.81, "Si": 32.48}, "how_its_cells_were_made": "The learned potential PET-MAD-S 1.6 cooled 6 melts of about 100 atoms (starting temperature 4400 to 4500 K) at 97 to 120 K/ps, with its pressure corrected to DFT's, to 45% of their starting temperature, and then to 300 K in a few ps. VASP, in r²SCAN+rVV10 without spin, then relaxed each glass's atoms and volume at 0 K. Springs kept the hot anions from pairing. So fast a quench leaves more disorder than a real glass has, and the composition may really crystallise or unmix.", "cell": "Number 2 of 6. One cell's values scatter about the glass's.", "atoms_in_the_cell": {"Li": 2, "O": 65, "Si": 32}, "structure": {"method": "A learned potential's quench, last relaxed in r²SCAN+rVV10 by our DFT code.", "cubic_cell_side_angstrom": 11.415, "positions_angstrom": {"Li": [[7.79, 6.97, 1.14], [6.53, 6.68, 10.58]], "O": [[11.39, 4.32, 10.29], [11.35, 6.99, 10.9], [0.1, 7.1, 5.89], [6.6, 2.52, 8.35], [0.67, 10.47, 3.34], [2.88, 5.36, 6.92], [8.26, 5.79, 11.06], [0.3, 1.48, 6.63], [3.19, 10.94, 2.82], [7.52, 10.33, 1.21], [9.33, 1.99, 7.66], [9.03, 3.37, 4.41], [3.78, 1.38, 1.07], [2.62, 2.69, 6.31], [6.1, 5.41, 1.6], [5.53, 0.69, 2.93], [6.71, 3.42, 3.23], [4.69, 2.45, 10.29], [2.22, 4.91, 3.98], [3.49, 7.11, 5.05], [8.61, 5.04, 2.41], [2.25, 8.21, 10.61], [6.34, 4.52, 10.04], [9.67, 5.94, 4.58], [7.0, 6.47, 4.71], [0.48, 6.28, 8.42], [9.78, 9.92, 2.33], [0.04, 1.84, 9.31], [4.94, 10.35, 0.99], [10.61, 11.12, 8.18], [6.63, 8.8, 5.59], [5.49, 11.05, 5.34], [7.53, 3.4, 0.67], [4.79, 4.98, 4.61], [4.47, 4.15, 8.36], [2.2, 0.33, 5.16], [4.33, 9.13, 6.68], [1.09, 2.45, 4.23], [3.92, 4.03, 0.9], [7.08, 1.61, 5.01], [2.04, 8.11, 7.16], [5.49, 6.08, 6.91], [6.47, 8.08, 0.38], [8.75, 9.56, 9.13], [7.97, 0.6, 9.35], [9.11, 8.23, 5.3], [4.29, 6.51, 0.01], [3.8, 6.23, 2.52], [1.6, 3.68, 8.44], [7.73, 8.39, 3.09], [11.17, 4.41, 3.26], [6.58, 10.35, 7.69], [8.63, 3.25, 9.79], [11.07, 7.97, 3.49], [2.42, 9.29, 4.78], [2.09, 2.68, 10.87], [6.91, 4.11, 5.8], [2.11, 5.65, 10.36], [11.27, 9.55, 10.23], [10.88, 8.59, 7.86], [7.72, 10.88, 3.78], [6.37, 10.17, 10.23], [0.67, 4.34, 5.93], [3.98, 6.8, 8.92], [0.6, 8.89, 1.23]], "Si": [[0.92, 4.05, 4.32], [6.29, 9.64, 0.35], [0.54, 7.52, 7.37], [7.22, 4.29, 1.97], [7.84, 4.31, 10.74], [0.67, 8.44, 11.1], [4.38, 0.13, 1.92], [3.16, 6.87, 10.33], [7.42, 10.52, 9.08], [10.35, 9.71, 8.89], [1.54, 1.7, 5.6], [7.44, 3.11, 4.65], [7.62, 7.96, 4.68], [4.21, 5.63, 7.8], [5.53, 3.35, 9.25], [2.14, 10.64, 3.99], [5.75, 9.85, 6.39], [3.53, 5.84, 4.07], [11.25, 9.31, 2.59], [0.94, 3.09, 9.79], [6.43, 0.35, 4.23], [3.07, 8.41, 5.94], [0.53, 5.8, 9.98], [10.78, 1.28, 7.93], [1.94, 4.04, 6.93], [10.38, 7.35, 4.81], [9.62, 4.66, 3.63], [3.6, 2.64, 0.08], [6.05, 5.44, 5.52], [4.5, 5.51, 1.27], [8.19, 9.9, 2.59], [8.13, 2.1, 8.77]]}}, "density": {"method": "The volume that VASP's r²SCAN+rVV10 gave after the learned potential's quench.", "known_error": "It was 4% from the measured density (root mean square) in 45 oxide glasses and dense films.", "g_per_cm3": 2.18}, "thermal_conductivity": {"method": "Calculated by the harmonic theory of Allen and Feldman, in r²SCAN+rVV10 without spin, by our plane-wave PAW DFT code. That relaxed the cell's atoms again at its volume, to 0.003 eV/Å, and found its force constants by perturbation theory, at 500 eV and Γ. They were interpolated to 4×4×4 wavevectors, with the long-ranged forces of the Born charges. A mode's diffusivity sums its couplings to the others by the heat flux, and we gave that sum's delta function a Gaussian's standard deviation of 1.5 meV, which is four spacings of the lower half of the modes. The modes have Bose–Einstein statistics, and the structure is frozen at every temperature. Anharmonicity, the long free paths of sound waves, any electrons' heat and a film's interfaces are left out.", "known_error": "It usually reads low, and it failed its check on films. For about 55 bulk oxide glasses at room temperature, it gave a median 0.8 of the measured value, and 0.65 to 1.1 for eight in ten. About a quarter of those were measured as diffusivities, which we multiplied by our own heat capacities. For 19 oxide and nitride films the median was 0.8 too, but that range was 0.5 to 1.6, and it predicted the changes between one laboratory's films no better than assuming none. In–Zn and In–Ga–Zn oxides read 0.45 to 0.75, and no oxide of Hf or Zr could be checked. Other temperatures are nearly unchecked, and the cold values can be much lower still, as Si₃N₄'s was at 100 K.", "at_300_k_w_per_m_k": 0.964, "along_x_y_and_z_at_300_k_w_per_m_k": [0.999, 0.939, 0.954], "by_temperature_w_per_m_k": {"100 K": 0.475, "150 K": 0.667, "200 K": 0.799, "250 K": 0.894, "300 K": 0.964, "400 K": 1.06, "500 K": 1.12, "600 K": 1.16}}, "dielectric_response": {"method": "Perturbation theory in r²SCAN+rVV10 by our DFT code, on a shifted 2×2×2 mesh, with the ions' part from the harmonic modes at Γ. One soft mode can dominate that part in a cell.", "known_error": "These weren't themselves checked against measurements. In 356 oxide cells both constants were a median 2% above those of a method in VASP, whose static constant erred by about 25% against measured oxides. That one was 1.6 to 1.8 times too high for five of nine films with much La or Zr, and only 0.4 to 0.6 of the four highest measured constants, those of Nb₂O₅, SrTa₂O₆, LaLuO₃ and a bismuth borate.", "electronic_dielectric_constant": 2.13, "static_dielectric_constant": 3.85, "mean_born_charges_e": {"Li": 1.05, "O": -1.61, "Si": 3.2}}, "run_times": ["r²SCAN+rVV10 relaxation, perturbation theory with a field and Allen–Feldman sums in our DFT code (99 atoms): 445 s on 16 vCPUs (AMD EPYC)."]}